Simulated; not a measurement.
{"material": "amorphous Ge₀.₅Ti₀.₅O₁.₄₅N₀.₃₆ on Si", "family": "amorphous insulators on silicon, germanium and other cubic channels", "design": {"channel": "Si", "host": "Ti", "guest": "Ge", "share": 0.5, "nitrogen": 0.2}, "what": "one periodic stack of amorphous Ge₀.₅Ti₀.₅O₁.₄₅N₀.₃₆ and Si(001), with two interfaces", "formula": "Ti22Ge22N18O77Si88", "method": "A stack is periodic, with two abrupt interfaces on Si(001), and has no native oxide, interlayer, hydrogen or fixed charge. The insulator has just enough extra anions to take the electrons of the faces' cut bonds. The insulator was melted and quenched between the faces by the learned potential PET-MAD, with every mass set to 25 u, under restraints that keep the channel whole, its back bonds free of anions, the anions apart and the film unpolarised. Then r²SCAN relaxed it for up to about eight steps at one k-point, with the channel's inner planes held, and lined up the two sides by the potentials at their atoms. The insulator's edges are medians over 6 cells of the glass alone, which PET-MAD quenched and r²SCAN relaxed. They are from PBE0 with 1/ε∞ of exact exchange, in one snapshot of PET-MAD's zero-point and 300 K vibrations. The channel's edges are HSE06's at r²SCAN's lattice, with the valence edge raised as spin–orbit coupling raises r²SCAN's. The code is our DFT code, but for the channel's lattice and spin–orbit shift and the glass's ε∞, which are VASP's.", "check_against_measurements": {"summary": "This method failed its check, against internal photoemission from one group on 12 channels and photoemission from seven groups on silicon. Between channels, a change in the insulator's conduction edge over the channel's valence edge was 0.68 eV off (root mean square), where 0.5 was allowed and predicting no change gives 0.70. A change of insulator was 0.69 eV off for electrons, against 0.64, and 0.87 for holes, against 0.92. Without silica, both were about twice as far off as predicting no change. Against internal photoemission, the conduction edges of insulators other than silica lay 0.5 eV too low on silicon, on average, and 0.5 eV too high on germanium. Barriers for holes were 0.7 eV too high on average, and Al₂O₃'s and HfO₂'s on silicon 0.9 to 2.3 eV too high. Nine of the alloy channels weren't compared, SiGe among them. The channel's gap, which the barrier for electrons subtracts, is unchecked, as are the density, the permittivity and the bonds.", "properties": {}}, "caveats": ["The potential feels no long-range field, and it sets where the ions near the interface end up, and so the interface's dipole. Melting eight pairs again in r²SCAN moved their mean barriers by up to 0.7 eV, and the standard errors leave that out.", "A stack has a gap if r²SCAN gives it over 0.3 eV at its one k-point. The others are averaged in, and the mean is unsound if they are the majority.", "By our own rule, a cell is partly crystallised if its cations' strongest Bragg peak is over half a perfect crystal's. Glassy ones have 0.15 to 0.4 of it, and some lie between.", "The hybrid's gaps of these glasses can miss those of real films by about 2 eV either way. Silica's is 9.9 eV against a measured 8.9 (Afanas'ev and Stesmans, 2000)."], "against_photoemission": "This very pair wasn't compared. In the check's TiO₂ on Si, the barrier for holes is 1.13 eV above one group's measured value. Nitrogen moves the valence edge, and this design may miss by another amount.", "this_stack": {"electron_barrier_ev": null, "hole_barrier_ev": null, "r2scan_gap_at_one_k_point_ev": 0.29}, "mean_of_all_stacks": {"electron_barrier_ev": null, "hole_barrier_ev": null, "percent_with_a_gap": 30.0}, "partly_crystallised": false, "strongest_bragg_peak_of_the_cations": 0.249, "mean_atom_of_the_channel_faces": {"bonds_to_insulator_anions": 2.062, "bonds_to_insulator_cations": 0.0, "bonds_along_the_face": 0.0, "share_with_under_four_bonds": 0.0}, "largest_force_left_ev_angstrom": 0.109, "quench_ps": 13.8, "structure_from_learned_potential": {"lattice_angstrom": [[10.88, 0.0, 0.0], [0.0, 10.88, 0.0], [0.0, 0.0, 32.747]], "sites_fractional": [["Si", 0.9887, 0.9671, 0.4148], ["Si", 0.2718, 0.2767, 0.4177], ["Si", 0.0016, 0.51, 0.4179], ["Si", 0.2132, 0.7181, 0.4157], ["Si", 0.5055, 0.0302, 0.4146], ["Si", 0.7141, 0.2368, 0.4196], ["Si", 0.4741, 0.4932, 0.4179], ["Si", 0.7738, 0.7628, 0.4188], ["Si", 0.1187, 0.3721, 0.3763], ["Si", 0.3719, 0.1356, 0.3712], ["Si", 0.1224, 0.8659, 0.3704], ["Si", 0.3699, 0.6288, 0.3746], ["Si", 0.6187, 0.3805, 0.3756], ["Si", 0.8722, 0.1262, 0.38], ["Si", 0.6242, 0.8765, 0.3784], ["Si", 0.8713, 0.6243, 0.3735], ["Si", 0.9966, 0.2459, 0.3347], ["Si", 0.2496, 0.9999, 0.3325], ["Si", 0.996, 0.7442, 0.3304], ["Si", 0.2459, 0.4983, 0.3334], ["Si", 0.5016, 0.2546, 0.3313], ["Si", 0.7497, 0.0008, 0.335], ["Si", 0.5006, 0.7531, 0.3344], ["Si", 0.7471, 0.4989, 0.3331], ["Si", 0.125, 0.125, 0.2907], ["Si", 0.375, 0.375, 0.2907], ["Si", 0.125, 0.625, 0.2907], ["Si", 0.375, 0.875, 0.2907], ["Si", 0.625, 0.125, 0.2907], ["Si", 0.875, 0.375, 0.2907], ["Si", 0.625, 0.625, 0.2907], ["Si", 0.875, 0.875, 0.2907], ["Si", 0.0, 0.0, 0.2492], ["Si", 0.25, 0.25, 0.2492], ["Si", 0.0, 0.5, 0.2492], ["Si", 0.25, 0.75, 0.2492], ["Si", 0.5, 0.0, 0.2492], ["Si", 0.75, 0.25, 0.2492], ["Si", 0.5, 0.5, 0.2492], ["Si", 0.75, 0.75, 0.2492], ["Si", 0.125, 0.375, 0.2076], ["Si", 0.375, 0.125, 0.2076], ["Si", 0.125, 0.875, 0.2076], ["Si", 0.375, 0.625, 0.2076], ["Si", 0.625, 0.375, 0.2076], ["Si", 0.875, 0.125, 0.2076], ["Si", 0.625, 0.875, 0.2076], ["Si", 0.875, 0.625, 0.2076], ["Si", 0.0, 0.25, 0.1661], ["Si", 0.25, 0.0, 0.1661], ["Si", 0.0, 0.75, 0.1661], ["Si", 0.25, 0.5, 0.1661], ["Si", 0.5, 0.25, 0.1661], ["Si", 0.75, 0.0, 0.1661], ["Si", 0.5, 0.75, 0.1661], ["Si", 0.75, 0.5, 0.1661], ["Si", 0.125, 0.125, 0.1246], ["Si", 0.375, 0.375, 0.1246], ["Si", 0.125, 0.625, 0.1246], ["Si", 0.375, 0.875, 0.1246], ["Si", 0.625, 0.125, 0.1246], ["Si", 0.875, 0.375, 0.1246], ["Si", 0.625, 0.625, 0.1246], ["Si", 0.875, 0.875, 0.1246], ["Si", 0.9982, 0.0036, 0.0816], ["Si", 0.2528, 0.2479, 0.0798], ["Si", 0.0039, 0.4905, 0.082], ["Si", 0.2501, 0.7556, 0.0848], ["Si", 0.5018, 0.001, 0.0792], ["Si", 0.7554, 0.2418, 0.0803], ["Si", 0.4956, 0.5027, 0.0843], ["Si", 0.7508, 0.7465, 0.084], ["Si", 0.1287, 0.3728, 0.0352], ["Si", 0.3707, 0.1183, 0.0347], ["Si", 0.1385, 0.8879, 0.0439], ["Si", 0.371, 0.632, 0.043], ["Si", 0.6218, 0.3746, 0.0459], ["Si", 0.8766, 0.1146, 0.0322], ["Si", 0.6344, 0.8692, 0.0394], ["Si", 0.8709, 0.6138, 0.0441], ["Si", 0.0338, 0.2181, 0.9923], ["Si", 0.2416, 0.0062, 0.9815], ["Si", 0.0056, 0.7503, 0.0131], ["Si", 0.2131, 0.5528, 0.0008], ["Si", 0.4826, 0.28, 0.0014], ["Si", 0.7899, 0.935, 0.992], ["Si", 0.5244, 0.7247, 0.0009], ["Si", 0.7253, 0.5088, 0.0012], ["Ti", 0.8018, 0.4382, 0.4919], ["N", 0.4463, 0.365, 0.6659], ["O", 0.4047, 0.4023, 0.9856], ["O", 0.569, 0.598, 0.6677], ["O", 0.3103, 0.0574, 0.9388], ["O", 0.3061, 0.334, 0.9173], ["N", 0.3401, 0.1275, 0.8511], ["O", 0.5194, 0.9626, 0.8928], ["Ge", 0.2386, 0.8169, 0.8257], ["O", 0.8018, 0.9878, 0.7128], ["Ti", 0.3332, 0.5117, 0.8339], ["O", 0.1222, 0.0983, 0.9835], ["N", 0.652, 0.2283, 0.7016], ["O", 0.7509, 0.5424, 0.8499], ["O", 0.0951, 0.6021, 0.745], ["Ti", 0.6709, 0.3086, 0.9299], ["O", 0.3504, 0.618, 0.6287], ["O", 0.2286, 0.2867, 0.7147], ["N", 0.6442, 0.7285, 0.8827], ["N", 0.9843, 0.4246, 0.7981], ["O", 0.3906, 0.5823, 0.8876], ["O", 0.7859, 0.1111, 0.635], ["Ti", 0.6912, 0.4724, 0.5781], ["Ti", 0.3683, 0.3907, 0.7216], ["O", 0.0966, 0.6468, 0.9906], ["Ge", 0.7838, 0.1269, 0.6884], ["O", 0.3731, 0.3859, 0.425], ["O", 0.7501, 0.3039, 0.7852], ["O", 0.4198, 0.8358, 0.6873], ["N", 0.5084, 0.0027, 0.5477], ["Ge", 0.9391, 0.2202, 0.905], ["O", 0.9126, 0.2234, 0.7003], ["Ge", 0.6864, 0.3684, 0.737], ["N", 0.4777, 0.7753, 0.9521], ["O", 0.2584, 0.8464, 0.6148], ["O", 0.5843, 0.1425, 0.8061], ["O", 0.8693, 0.0923, 0.5575], ["O", 0.6147, 0.1261, 0.4293], ["O", 0.1611, 0.2376, 0.7985], ["O", 0.9405, 0.6621, 0.8175], ["Ge", 0.5929, 0.6009, 0.7754], ["O", 0.6339, 0.2763, 0.8742], ["O", 0.289, 0.837, 0.8794], ["O", 0.6878, 0.7364, 0.7909], ["O", 0.1058, 0.9091, 0.8257], ["O", 0.6796, 0.3195, 0.6146], ["O", 0.9889, 0.8515, 0.5226], ["O", 0.2824, 0.5767, 0.9539], ["N", 0.7305, 0.6709, 0.4564], ["O", 0.975, 0.8753, 0.6054], ["Ti", 0.2515, 0.2823, 0.8691], ["Ge", 0.9978, 0.9805, 0.7936], ["O", 0.7598, 0.4304, 0.9611], ["N", 0.2914, 0.5391, 0.7025], ["O", 0.4061, 0.3505, 0.8401], ["Ge", 0.4448, 0.206, 0.8166], ["O", 0.7627, 0.7334, 0.7049], ["O", 0.1971, 0.441, 0.8523], ["Ge", 0.3935, 0.4604, 0.9332], ["O", 0.5181, 0.1271, 0.6253], ["Ti", 0.4326, 0.8733, 0.7433], ["Ti", 0.2956, 0.6325, 0.7522], ["Ti", 0.2363, 0.1757, 0.7534], ["O", 0.4979, 0.5555, 0.4623], ["O", 0.0869, 0.23, 0.8726], ["O", 0.232, 0.7609, 0.4626], ["Ti", 0.1043, 0.8293, 0.6349], ["Ge", 0.1303, 0.5654, 0.6929], ["O", 0.6765, 0.5477, 0.5246], ["O", 0.1036, 0.9436, 0.6753], ["O", 0.1129, 0.6092, 0.422], ["O", 0.7464, 0.039, 0.861], ["Ge", 0.0131, 0.2663, 0.8222], ["Ge", 0.1854, 0.9358, 0.7196], ["Ti", 0.8927, 0.9242, 0.56], ["Ti", 0.9152, 0.3562, 0.6682], ["O", 0.7973, 0.3599, 0.5481], ["O", 0.8768, 0.8807, 0.7829], ["Ge", 0.0617, 0.5743, 0.7984], ["O", 0.0504, 0.4373, 0.678], ["O", 0.5422, 0.4478, 0.743], ["Ti", 0.8201, 0.2177, 0.5909], ["Ge", 0.5997, 0.8461, 0.9192], ["N", 0.5185, 0.781, 0.5148], ["Ge", 0.8332, 0.9676, 0.8992], ["N", 0.7421, 0.3234, 0.4612], ["O", 0.8722, 0.8305, 0.8732], ["O", 0.7462, 0.8485, 0.5595], ["N", 0.7308, 0.929, 0.9425], ["N", 0.2589, 0.9637, 0.5153], ["O", 0.5289, 0.4882, 0.5894], ["Ge", 0.423, 0.9235, 0.5047], ["Ti", 0.7485, 0.8577, 0.7431], ["O", 0.9647, 0.0548, 0.9065], ["Ti", 0.7198, 0.1854, 0.8381], ["O", 0.2374, 0.8566, 0.9621], ["O", 0.5543, 0.4642, 0.9205], ["O", 0.3915, 0.2352, 0.7654], ["Ge", 0.5875, 0.8587, 0.5601], ["O", 0.01, 0.2867, 0.9488], ["N", 0.8698, 0.2962, 0.8552], ["N", 0.4063, 0.991, 0.4532], ["O", 0.0831, 0.6814, 0.6603], ["O", 0.7388, 0.5176, 0.7686], ["O", 0.9091, 0.8396, 0.9871], ["Ti", 0.7981, 0.7255, 0.8382], ["Ge", 0.2468, 0.063, 0.4673], ["Ti", 0.5872, 0.5751, 0.8752], ["O", 0.7932, 0.2012, 0.931], ["O", 0.771, 0.5706, 0.6165], ["O", 0.56, 0.2297, 0.962], ["O", 0.6291, 0.6213, 0.9898], ["N", 0.0956, 0.9835, 0.453], ["O", 0.9399, 0.3016, 0.6167], ["Ge", 0.4617, 0.5071, 0.6378], ["O", 0.465, 0.6882, 0.7526], ["Ge", 0.5692, 0.2573, 0.6521], ["O", 0.517, 0.5662, 0.822], ["Ti", 0.7296, 0.6047, 0.6698], ["O", 0.9468, 0.4784, 0.4628], ["Ge", 0.4347, 0.1323, 0.5757], ["Ti", 0.318, 0.7464, 0.9311], ["Ti", 0.1319, 0.8665, 0.4933], ["O", 0.3645, 0.8765, 0.7991], ["O", 0.9368, 0.1219, 0.8071], ["O", 0.3279, 0.4791, 0.7758], ["Ti", 0.3994, 0.7789, 0.6361], ["Ti", 0.3627, 0.005, 0.8895], ["O", 0.0955, 0.031, 0.7521], ["N", 0.2263, 0.2195, 0.4618], ["O", 0.319, 0.0237, 0.729], ["O", 0.8812, 0.8685, 0.4295], ["Ge", 0.822, 0.4324, 0.8151], ["O", 0.7786, 0.4492, 0.6936], ["O", 0.2345, 0.794, 0.7368], ["N", 0.2151, 0.6539, 0.8128], ["O", 0.5879, 0.9164, 0.7465], ["Ge", 0.6015, 0.655, 0.4886], ["O", 0.5384, 0.802, 0.6072]]}, "structure_after_r2scan": {"lattice_angstrom": [[10.88, 0.0, 0.0], [0.0, 10.88, 0.0], [0.0, 0.0, 32.747]], "sites_fractional": [["Si", 0.9913, 0.9688, 0.4162], ["Si", 0.2761, 0.2785, 0.4191], ["Si", 0.0054, 0.5119, 0.4181], ["Si", 0.2152, 0.7212, 0.4162], ["Si", 0.5102, 0.0323, 0.4161], ["Si", 0.7167, 0.2403, 0.4203], ["Si", 0.4756, 0.4968, 0.4182], ["Si", 0.7793, 0.7626, 0.4202], ["Si", 0.1221, 0.3722, 0.3758], ["Si", 0.3742, 0.1352, 0.3714], ["Si", 0.1243, 0.8686, 0.3712], ["Si", 0.3712, 0.6315, 0.3747], ["Si", 0.6201, 0.3827, 0.3762], ["Si", 0.8744, 0.1276, 0.3809], ["Si", 0.627, 0.8769, 0.3786], ["Si", 0.8731, 0.6245, 0.373], ["Si", 0.9975, 0.2464, 0.3349], ["Si", 0.2507, 0.0007, 0.3328], ["Si", 0.9984, 0.7458, 0.3313], ["Si", 0.2478, 0.4998, 0.3339], ["Si", 0.5029, 0.2564, 0.3321], ["Si", 0.7516, 0.002, 0.3357], ["Si", 0.5022, 0.7544, 0.3345], ["Si", 0.7478, 0.4993, 0.3331], ["Si", 0.125, 0.125, 0.2907], ["Si", 0.375, 0.375, 0.2907], ["Si", 0.125, 0.625, 0.2907], ["Si", 0.375, 0.875, 0.2907], ["Si", 0.625, 0.125, 0.2907], ["Si", 0.875, 0.375, 0.2907], ["Si", 0.625, 0.625, 0.2907], ["Si", 0.875, 0.875, 0.2907], ["Si", 0.0, 0.0, 0.2492], ["Si", 0.25, 0.25, 0.2492], ["Si", 0.0, 0.5, 0.2492], ["Si", 0.25, 0.75, 0.2492], ["Si", 0.5, 0.0, 0.2492], ["Si", 0.75, 0.25, 0.2492], ["Si", 0.5, 0.5, 0.2492], ["Si", 0.75, 0.75, 0.2492], ["Si", 0.125, 0.375, 0.2076], ["Si", 0.375, 0.125, 0.2076], ["Si", 0.125, 0.875, 0.2076], ["Si", 0.375, 0.625, 0.2076], ["Si", 0.625, 0.375, 0.2076], ["Si", 0.875, 0.125, 0.2076], ["Si", 0.625, 0.875, 0.2076], ["Si", 0.875, 0.625, 0.2076], ["Si", 0.0, 0.25, 0.1661], ["Si", 0.25, 0.0, 0.1661], ["Si", 0.0, 0.75, 0.1661], ["Si", 0.25, 0.5, 0.1661], ["Si", 0.5, 0.25, 0.1661], ["Si", 0.75, 0.0, 0.1661], ["Si", 0.5, 0.75, 0.1661], ["Si", 0.75, 0.5, 0.1661], ["Si", 0.125, 0.125, 0.1246], ["Si", 0.375, 0.375, 0.1246], ["Si", 0.125, 0.625, 0.1246], ["Si", 0.375, 0.875, 0.1246], ["Si", 0.625, 0.125, 0.1246], ["Si", 0.875, 0.375, 0.1246], ["Si", 0.625, 0.625, 0.1246], ["Si", 0.875, 0.875, 0.1246], ["Si", 0.9986, 0.0032, 0.0819], ["Si", 0.2533, 0.2477, 0.08], ["Si", 0.0035, 0.4911, 0.0825], ["Si", 0.2498, 0.756, 0.0849], ["Si", 0.5023, 0.0012, 0.0798], ["Si", 0.7565, 0.2408, 0.0808], ["Si", 0.496, 0.5023, 0.0845], ["Si", 0.7511, 0.7457, 0.0843], ["Si", 0.1281, 0.3734, 0.0358], ["Si", 0.3732, 0.1188, 0.0349], ["Si", 0.1372, 0.8872, 0.0435], ["Si", 0.3704, 0.6317, 0.0432], ["Si", 0.6245, 0.3743, 0.0467], ["Si", 0.8766, 0.1141, 0.0322], ["Si", 0.6342, 0.8695, 0.0401], ["Si", 0.8708, 0.6133, 0.0444], ["Si", 0.0343, 0.2184, 0.9936], ["Si", 0.2414, 0.0051, 0.9859], ["Si", 0.0042, 0.7494, 0.0138], ["Si", 0.2107, 0.554, 0.0019], ["Si", 0.4856, 0.2796, 0.0033], ["Si", 0.791, 0.9339, 0.9932], ["Si", 0.5259, 0.7229, 0.0025], ["Si", 0.726, 0.5084, 0.0026], ["Ti", 0.8045, 0.4424, 0.4919], ["N", 0.4523, 0.373, 0.6674], ["O", 0.4064, 0.4014, 0.9874], ["O", 0.5791, 0.602, 0.6701], ["O", 0.3105, 0.0543, 0.941], ["O", 0.3095, 0.3321, 0.919], ["N", 0.3423, 0.1292, 0.853], ["O", 0.5194, 0.9574, 0.8939], ["Ge", 0.2445, 0.8177, 0.828], ["O", 0.8043, 0.9923, 0.7125], ["Ti", 0.3393, 0.5113, 0.8363], ["O", 0.123, 0.1006, 0.9837], ["N", 0.6603, 0.2362, 0.7023], ["O", 0.7565, 0.5383, 0.852], ["O", 0.0993, 0.6045, 0.7467], ["Ti", 0.6717, 0.3098, 0.9323], ["O", 0.3571, 0.6274, 0.6325], ["O", 0.2368, 0.293, 0.7156], ["N", 0.6457, 0.724, 0.8839], ["N", 0.9908, 0.4256, 0.8011], ["O", 0.3945, 0.5794, 0.8884], ["O", 0.7897, 0.1179, 0.6356], ["Ti", 0.6936, 0.4768, 0.5787], ["Ti", 0.3736, 0.3975, 0.7231], ["O", 0.096, 0.6475, 0.9904], ["Ge", 0.7896, 0.1329, 0.6889], ["O", 0.3752, 0.3889, 0.4256], ["O", 0.7554, 0.3041, 0.7862], ["O", 0.4238, 0.843, 0.6899], ["N", 0.5113, 0.0034, 0.5506], ["Ge", 0.9408, 0.2201, 0.9062], ["O", 0.9205, 0.2271, 0.7009], ["Ge", 0.6941, 0.3725, 0.7383], ["N", 0.4796, 0.7745, 0.9537], ["O", 0.2704, 0.8538, 0.6139], ["O", 0.5859, 0.1451, 0.8069], ["O", 0.8752, 0.1003, 0.558], ["O", 0.618, 0.1289, 0.4304], ["O", 0.1668, 0.2385, 0.7993], ["O", 0.9453, 0.6641, 0.8195], ["Ge", 0.6001, 0.6014, 0.7768], ["O", 0.6365, 0.2842, 0.8751], ["O", 0.29, 0.8374, 0.8814], ["O", 0.6977, 0.7351, 0.7923], ["O", 0.1133, 0.9118, 0.8264], ["O", 0.6788, 0.3235, 0.6144], ["O", 0.9939, 0.8578, 0.5252], ["O", 0.2812, 0.5743, 0.9546], ["N", 0.7382, 0.6715, 0.4585], ["O", 0.9853, 0.8918, 0.6081], ["Ti", 0.2535, 0.2821, 0.8712], ["Ge", 0.0087, 0.9821, 0.7932], ["O", 0.7613, 0.4319, 0.9616], ["N", 0.2968, 0.5453, 0.7051], ["O", 0.4099, 0.3514, 0.8418], ["Ge", 0.4466, 0.207, 0.8185], ["O", 0.7753, 0.7353, 0.7056], ["O", 0.2019, 0.4402, 0.8533], ["Ge", 0.3942, 0.4596, 0.9358], ["O", 0.5198, 0.1304, 0.6283], ["Ti", 0.443, 0.8763, 0.7465], ["Ti", 0.3021, 0.6368, 0.7552], ["Ti", 0.2435, 0.1809, 0.7543], ["O", 0.5004, 0.562, 0.4622], ["O", 0.0898, 0.2299, 0.8737], ["O", 0.2327, 0.7644, 0.4634], ["Ti", 0.1172, 0.8433, 0.6356], ["Ge", 0.1372, 0.5763, 0.6943], ["O", 0.678, 0.5492, 0.5253], ["O", 0.131, 0.9604, 0.6746], ["O", 0.1142, 0.6126, 0.4221], ["O", 0.7461, 0.0414, 0.8616], ["Ge", 0.0187, 0.2648, 0.8233], ["Ge", 0.2013, 0.9401, 0.7207], ["Ti", 0.8997, 0.9332, 0.5622], ["Ti", 0.9255, 0.3616, 0.6693], ["O", 0.7985, 0.3644, 0.5493], ["O", 0.8919, 0.8814, 0.7797], ["Ge", 0.0656, 0.5765, 0.8], ["O", 0.0578, 0.452, 0.6756], ["O", 0.5498, 0.4524, 0.744], ["Ti", 0.8217, 0.2247, 0.5911], ["Ge", 0.6013, 0.8422, 0.9209], ["N", 0.5261, 0.7844, 0.5166], ["Ge", 0.832, 0.9692, 0.9], ["N", 0.7419, 0.3284, 0.462], ["O", 0.8698, 0.8333, 0.873], ["O", 0.7536, 0.8555, 0.5628], ["N", 0.7311, 0.9287, 0.9433], ["N", 0.2636, 0.9673, 0.5166], ["O", 0.5322, 0.4991, 0.5911], ["Ge", 0.4285, 0.9269, 0.5065], ["Ti", 0.7603, 0.8599, 0.7432], ["O", 0.9649, 0.055, 0.907], ["Ti", 0.7189, 0.1887, 0.8399], ["O", 0.2424, 0.8555, 0.9638], ["O", 0.5537, 0.4632, 0.9225], ["O", 0.3965, 0.2421, 0.7672], ["Ge", 0.5942, 0.8611, 0.5623], ["O", 0.0109, 0.2877, 0.9497], ["N", 0.8741, 0.2927, 0.8556], ["N", 0.4129, 0.9923, 0.4548], ["O", 0.0951, 0.7003, 0.6641], ["O", 0.7465, 0.5171, 0.7702], ["O", 0.9097, 0.8394, 0.9871], ["Ti", 0.7992, 0.7205, 0.8405], ["Ge", 0.2511, 0.0639, 0.4677], ["Ti", 0.5928, 0.5687, 0.877], ["O", 0.7933, 0.2013, 0.9311], ["O", 0.7771, 0.5725, 0.617], ["O", 0.56, 0.2284, 0.9629], ["O", 0.6289, 0.6189, 0.9904], ["N", 0.0967, 0.9879, 0.4549], ["O", 0.9403, 0.3085, 0.6177], ["Ge", 0.4684, 0.5154, 0.6399], ["O", 0.4725, 0.6905, 0.7549], ["Ge", 0.5728, 0.2627, 0.6535], ["O", 0.5254, 0.5643, 0.8235], ["Ti", 0.7397, 0.6081, 0.6703], ["O", 0.9498, 0.4771, 0.4624], ["Ge", 0.4356, 0.1324, 0.5786], ["Ti", 0.3195, 0.745, 0.9335], ["Ti", 0.1362, 0.8713, 0.4947], ["O", 0.3723, 0.8748, 0.8014], ["O", 0.9452, 0.1213, 0.807], ["O", 0.3371, 0.4841, 0.7771], ["Ti", 0.4067, 0.7877, 0.6382], ["Ti", 0.3644, 0.0056, 0.8923], ["O", 0.106, 0.0336, 0.752], ["N", 0.2349, 0.2216, 0.4636], ["O", 0.3324, 0.0285, 0.7331], ["O", 0.8851, 0.8687, 0.4307], ["Ge", 0.8283, 0.4296, 0.8174], ["O", 0.7884, 0.4533, 0.6942], ["O", 0.2405, 0.7969, 0.7391], ["N", 0.2191, 0.6548, 0.8141], ["O", 0.5983, 0.9157, 0.7495], ["Ge", 0.6056, 0.6579, 0.4892], ["O", 0.5484, 0.804, 0.61]]}, "definitions": "The barrier for holes is the channel's valence edge less the insulator's, and that for electrons is the insulator's conduction edge less the channel's. By our own rule, the glass's valence edge passes over one filled level for every 20 anions, which in oxides usually puts it 0.2 to 0.7 eV under the highest, and with nitrogen can put it further. Its conduction edge passes over up to as many empty levels that are spread over fewer than ten atoms.", "notes_on_the_results": {"why_null": "Most of this design's stacks have no gap, so charge can cross their interfaces and pin the line-up. The mean barriers are left null, as are those of each stack with no gap."}, "run_times": ["r²SCAN and HSE06 on the channel's crystal in our DFT code (8 atoms): 26 s on 16 vCPUs (Intel Xeon).", "melt, quench and vibrations of the glass with PET-MAD, 6 runs (113 atoms): 2,530 to 3,246 s each on 4 vCPUs (AMD EPYC).", "r²SCAN relaxation of the glass in our DFT code, 6 runs (113 atoms): 341 to 822 s each on 16 vCPUs (AMD EPYC, Intel Xeon).", "levels of the glass in our DFT code, once with HSE06 and twice with dielectric-dependent PBE0, 6 runs (113 atoms): 403 to 1,390 s each on 16 vCPUs (AMD EPYC, Intel Xeon).", "melt and quench of the insulator on the channel with PET-MAD, 10 runs (227 atoms): 1,005 to 5,344 s each on 16 vCPUs (AMD EPYC).", "r²SCAN relaxation of the stack in our DFT code, 10 runs (227 atoms): 140 to 290 s each on 16 vCPUs (AMD EPYC, Intel Xeon)."]}